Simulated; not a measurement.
{"formula": "Sc4CSb2", "space_group": "I4/mmm", "property": "optical response and colour of a metal", "method": {"name": "r²SCAN", "program": "dft", "known_error": "In our tests on 21 metals, its reflectance near 633 nm missed the measured one by 4 percentage points in the median, but by 19 to 28 in copper, TiN and AuAl₂, and in an earlier test by 38 in VN."}, "notes": ["The spectrum is that of independent particles, without local fields or spin–orbit coupling. The free electrons' damping isn't calculated, but taken as 0.1 eV. The transitions between bands are smeared by 0.1 eV, and their lifetimes, which would smooth peaks and dips, are left out.", "A reflectance is a flat surface's at normal incidence, and the colour is that of its mirror reflection in daylight. They and ε are means over polarisations. The film is free-standing and has that mean ε, and the sunlight is AM1.5G. The sphere is far smaller than the wavelength, and a value for a range is a mean over photon energy. The dip is the lowest clear local minimum from 390 to 750 nm, and its place is only rough.", "These are the figures of the magnetic order that is given, and can change much with that order. The plasma energy and colour can be far off if the moments are false.", "The lowest plasmon is taken as the first energy at which ε₁ rises through zero with an ε₂ under 2, or under 5 if that zero is sharp. The strongest peak of energy loss can lie far higher. Over 8 eV ε₁ often grazes zero, so the plasmon can be many eV wide, and another zero could have counted. Its energy hasn't been tested against measurement."], "caution": "The crystal's structure or ground state is in some doubt; see the notes after the results.", "structure": {"cell": {"a": 4.441, "c": 14.855}, "sites": [["Sc", "4c", 0, 0.5, 0], ["Sc", "4e", 0, 0, 0.1542], ["C", "2a", 0, 0, 0], ["Sb", "4e", 0, 0, 0.3555]], "relaxed_in": "r²SCAN", "starting_structure": "a calculated one from the Open Quantum Materials Database"}, "values": {"unscreened_plasma_energy_of_free_electrons_eV": 2.66, "least_unscreened_plasma_energy_over_polarisations_eV": 2.26, "polarisation_of_plasmon_and_onset": "across c", "lowest_plasmon_eV": 15.98, "interband_onset_eV": null, "reflectance_percent": {"450 nm": 38, "550 nm": 34, "633 nm": 33, "650 nm": 33}, "permittivity_at_633_nm": {"ε1": 6.5, "ε2": 8.3}, "dip_in_reflectance": {"wavelength_nm": 740, "reflectance_percent": 30}, "interband_ε2": {"0.5 eV": 32, "0.75 eV": 29, "1 eV": 22, "1.25 eV": 14, "1.5 eV": 7.2, "2 eV": 8.2, "3 eV": 12, "5 eV": 9.2}, "colour_CIELAB": {"L*": 65, "a*": 1, "b*": -5, "C*": 5}, "sunlight_absorbed_by_an_opaque_piece_percent": 57, "daylight_through_a_10_nm_film_percent": 43, "width_of_hyperbolic_range_eV": 0.0, "absorption_of_a_small_sphere_in_water_um2_per_um3": {"400 to 700 nm": 12, "700 to 1350 nm": 10}, "mean_interband_ε2_from_800_to_2500_nm": 21}, "ground_state": {"method": "r²SCAN", "program": "dft", "energy_above_hull_meV_per_atom": 0, "magnetic_order": "ferromagnetic", "kind_of_order_is_decided_in_this_method": false}, "notes_on_the_results": {"notes": ["The free electrons' plasma energy is 2.66 eV (2.8 across c and 2.3 along c). The plasmon is given for light polarised across c, where the crystal conducts best. That polarisation's ε₁ first rises through zero at 1.58 eV, but with an ε₂ of 6.3 that is too damped to count as a plasmon. The lowest zero that is sharp, or has little loss, is the plasmon at 15.98 eV.", "Up to 8 eV, the mean ε₂ of the transitions between bands has a local peak of 13 at 4.1 eV. For light polarised across c, the ε₂ of the transitions between bands is already over 1 at 0.3 eV, the lowest energy that is looked at, so no onset is given. A clear window, in which it stays under 1 just above the plasmon, is looked for only where the plasmon lies under 5 eV.", "At 633 nm, depending on the polarisation, it reflects 31% across c and 36% along c, a contrast of 5 points.", "Between 0.5 and 5 eV, a small sphere of it in water absorbs with its most prominent peak at 1.52 eV, where its cross-section for each volume is 17 μm² per μm³ and ε is −1.9 + 7.1i for the polarisation that absorbs most. By 5 eV that cross-section has risen further, to 50. The sphere's plasmon needs ε₁ near −3.5 and a small ε₂.", "From 4.25 eV to 5.72 eV, ε₁ is negative for one polarisation and positive for another, and that is the widest of several such stretches. But to count as hyperbolic it has to be larger in size than ε₂ in both, and no such range is 0.05 eV wide. Within that stretch it comes nearest at 4.40 eV, where ε is −1.7 + 11i across c and 1.6 + 7.0i along c.", "The remaining notes are on the crystal's structure and ground state.", "The magnetic order is undecided, since the lowest states are too close to rank with confidence. DFT often gives a metal weak moments that the real one lacks, so this one's may not be real."]}, "run_times": {"this_property": ["r²SCAN single point with independent-particle optics (7 atoms, 800 k-points, 63 empty bands, k·p interpolation between the k-points, spin-polarised): 21 min on 4 vCPUs (AMD EPYC)."]}}